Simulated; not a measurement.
{"formula": "Nd2Ti2O5S2", "space_group": "I4/mmm", "property": "Seebeck coefficient against doping and temperature", "of": {"carriers": "electrons"}, "method": {"name": "Boltzmann equation at a constant relaxation time, on r²SCAN's bands with spin–orbit coupling", "program": "VASP 6.6.1 and BoltzTraP2 26.3.1", "known_error": "In our only tests with gaps over 1 eV in r²SCAN, on three oxides and TiCoSb, whose gaps reach 2.2 eV, it fell short of all 14 measured coefficients, typically by a third. Our checks add no k-points between the lines that a note describes, so a value can occasionally be off by several times what they show, above all where many bands cross near an edge, as in a supercell."}, "notes": ["The bands are VASP's, with its own PAW files, since our DFT code can't give spin–orbit coupling with the PAW files that we made to hold 4f in the core. So their gap without the coupling can differ from the ground state's.", "Each mass is that of one parabolic band with as many electrons and the same conductivity or Seebeck coefficient. Those are of the electrons alone, and count the undoped crystal's own among them.", "While one sign of carrier conducts, the coefficient depends on how the relaxation time changes with energy, and not on its length. The second set of values has scattering in proportion to the density of states, which in doped crystals missed measurements by more, nearly always falling short, and sometimes had the wrong sign.", "The highest power factor is sought among the dopings of 10¹⁷ to 10²¹ per cm³ that give the coefficient the carriers' own sign, and leave the Fermi level within 0.5 eV of the gap.", "Doping only moves the Fermi level in the static crystal's bands, which is crude at 10²¹ per cm³. Phonon drag and polarons are left out, and whether the crystal can be so doped or so heated isn't calculated.", "The remaining notes are on the crystal's structure and ground state.", "Nd is calculated as trivalent, with its 4f electrons held in the core, so their moment and levels are left out. Its PAW file is pslibrary's, regenerated with an added f projector that was set by agreement with VASP.", "The gap in r²SCAN is typically 20 to 30% too narrow, by our tests."], "caution": "Some of these results are doubtful; see the notes after them.", "values": {"net_doping_per_cm3": [1e+18, 1e+19, 1e+20, 1e+21], "seebeck_coefficient_microvolt_per_K": {"300 K": [-567, -370, -177, -33], "600 K": [-634, -436, -239, -62], "900 K": [-624, -473, -276, -92]}, "seebeck_coefficient_with_scattering_by_density_of_states_microvolt_per_K": {"300 K": [-540, -344, -160, -28], "600 K": [-618, -420, -224, -49], "900 K": [-586, -455, -258, -64]}, "seebeck_coefficient_by_axis_microvolt_per_K": {"a": {"300 K": [-567, -370, -177, -33], "600 K": [-634, -436, -239, -62], "900 K": [-625, -473, -276, -92]}, "c": {"300 K": [-467, -272, null, -96], "600 K": [-718, -527, -361, -200], "900 K": [801, null, null, null]}}, "conductivity_over_relaxation_time_1e18_per_ohm_m_s": {"300 K": [0.03, 0.3, 3.0, 26], "600 K": [0.029, 0.29, 2.9, 25], "900 K": [0.029, 0.27, 2.7, 23]}, "conductivity_over_relaxation_time_by_axis_1e18_per_ohm_m_s": {"a": {"300 K": [0.046, 0.46, 4.5, 39], "600 K": [0.043, 0.43, 4.3, 38], "900 K": [0.043, 0.41, 4.0, 35]}, "c": {"300 K": [3.9e-06, 3.6e-05, null, 0.0066], "600 K": [3.1e-06, 3.1e-05, 0.0003, 0.0093], "900 K": [4.1e-05, null, null, null]}}, "undoped_seebeck_coefficient_microvolt_per_K": {"600 K": 15, "900 K": -62}, "undoped_seebeck_coefficient_with_scattering_by_density_of_states_microvolt_per_K": {"600 K": 348, "900 K": 76}, "undoped_seebeck_coefficient_by_axis_microvolt_per_K": {"a": {"600 K": 11, "900 K": -69}, "c": {"600 K": 1358, "900 K": 934}}, "undoped_conductivity_over_relaxation_time_1e18_per_ohm_m_s": {"600 K": 0.00016, "900 K": 0.0095}, "undoped_conductivity_over_relaxation_time_by_axis_1e18_per_ohm_m_s": {"a": {"600 K": 0.00024, "900 K": 0.014}, "c": {"600 K": 1.4e-06, "900 K": 0.00019}}, "undoped_carriers_of_each_sign_per_cm3": {"600 K": 2700000000000000.0, "900 K": 1.9e+17}, "fermi_level_above_the_conduction_band_bottom_eV": {"300 K": [-0.11, -0.05, 0.02, 0.23], "600 K": [-0.27, -0.15, -0.02, 0.22], "900 K": [-0.44, -0.26, -0.08, 0.2]}, "conductivity_mass_in_electron_masses": {"300 K": [0.92, 0.93, 0.94, 1.1], "600 K": [0.97, 0.97, 0.98, 1.1], "900 K": [1.0, 1.0, 1.0, 1.2]}, "seebeck_mass_in_electron_masses": {"300 K": [1.8, 1.8, 1.7, 1.1], "600 K": [1.5, 1.5, 1.4, 1.1], "900 K": [1.3, 1.3, 1.3, 1.1]}, "highest_power_factor_over_relaxation_time_1e10_W_per_m_K2_s": {"300 K": 9.5, "600 K": 19, "900 K": 27}, "doping_at_that_power_factor_per_cm3": {"300 K": 1e+20, "600 K": 2e+20, "900 K": 3e+20}, "seebeck_coefficient_at_that_power_factor_microvolt_per_K": {"300 K": -162, "600 K": -168, "900 K": -173}, "gap_of_these_bands_eV": 1.12}, "structure": {"cell": {"a": 3.847, "c": 23.306}, "sites": [["Nd", "4e", 0, 0, 0.3349], ["Ti", "4e", 0, 0, 0.0769], ["O", "2a", 0, 0, 0], ["O", "8g", 0, 0.5, 0.0958], ["S", "4e", 0, 0, 0.2032]], "relaxed_in": "r²SCAN", "starting_structure": "a measured one from the Crystallography Open Database"}, "ground_state": {"method": "r²SCAN", "program": "our DFT code", "energy_above_hull_meV_per_atom": 0, "magnetic_order_without_4f_moments": "none"}, "notes_on_the_results": {"notes": ["The undoped crystal's own electrons and holes change the coefficient by 10 μV/K or more up to 10¹⁸ per cm³ at 900 K, and the second set's often at heavier doping and lower temperature too. Those values hang on the gap, and on giving electrons and holes the same relaxation time. r²SCAN usually makes a gap too narrow. In our DFT code and without spin–orbit coupling, HSE06 gives these bands a gap of 2.03 eV.", "The bands have a gap of 1.12 eV, against a gap of 1.20 eV without spin–orbit coupling. The 4f electrons of Nd are held in the core. That leaves out their moments, which would scatter the carriers, and their levels, which may lie in the gap and trap them.", "Within 0.3 eV of their bottom, the conduction bands have minima at Γ (one valley) and at the zone-boundary point k = (0, 0, 1) (one valley, 0.03 eV higher). Here k is in the reciprocal axes of the conventional cell. Valleys with a barrier of under 15 meV between them count as one. Where two bands cross, the interpolation can make the crossing look like a valley.", "The sums count the calculated bands' states within 1.2 eV of the band edges, with BoltzTraP2's limit on the Fermi function's argument (fd._FD_XMAX) set to 60. For the second set, our script finds the mean squared velocity at each energy in bins of 0.005 meV, on up to eight randomly shifted k-meshes.", "BoltzTraP2 interpolated the bands from 281 k-points that symmetry leaves distinct, and misses further points near the edges by about 1 meV. The crystal's lattice planes lie up to 11.7 Å apart, so each k-point near a band edge was put on a line of 16 across the zone, at right angles to those planes. As a check, the sums were repeated with lines of half as many, and with a Fourier series that is smoother from one line to the next, each time with other random shifts. That changes the given tables of Seebeck coefficients and conductivities by 5% or less, with a coefficient's size taken as at least 86 μV/K and at most 500. Any that it changes by over 5%, or doesn't give, is null, as is an axis's coefficient wherever its conductivity is. So is any mass or power factor that rests on one, or itself changes by over 10%, or whose best doping isn't settled.", "The undoped values hang on the gap, and the coefficient above all on the assumption that electrons and holes have the same relaxation time. At 900 K the two sets disagree even in its sign, so the bands alone don't settle it. At 600 K they hold only for a perfect crystal, since a real one's defects can outnumber so few carriers. At 300 K so few carriers cross the gap that they aren't given.", "The values without an axis are for grains of all orientations side by side. It can conduct under 5% as well along c as it does at best, so the coefficient there is of little use, and a few carriers of the other sign can set it."]}, "run_times": {"this_property": ["VASP, r²SCAN single point, 2 runs (11 atoms): 52 s (25 k-points, light settings) and 2.2 min (128 k-points) on 4 vCPUs (AMD EPYC).", "VASP, r²SCAN single point with band energies (11 atoms, 49 k-points, bands at 54 k-points): 5.1 min on 4 vCPUs (AMD EPYC).", "VASP, r²SCAN+SOC single point with band energies, 4 runs (11 atoms, 49 k-points): from 6.5 min (bands at 35 k-points) to 36 min (bands at 208 k-points) on 16 vCPUs, summing to 58 min.", "BoltzTraP2, band interpolation and Boltzmann transport, 3 runs (11 atoms, 9 bands): from 8 s (156 irreducible k-points) to 15 s (281 irreducible k-points) on 4 vCPUs (AMD EPYC), summing to 37 s.", "BoltzTraP2, band interpolation and search for valleys (11 atoms, 9 bands, 79 irreducible k-points): 3 s on 4 vCPUs (AMD EPYC).", "Together these used 16 vCPU-hours."]}}